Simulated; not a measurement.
{"formula": "Ta3Te2Se4", "space_group": "P3m1", "property": "magnetic ground state among collinear orders", "method": {"name": "r²SCAN+rVV10", "program": "dft", "known_error": "On metals with no moment on V to Ni or in an f shell in our tests, it told rightly whether a magnet has a net moment or is an antiferromagnet in 4 of 7, gave moments to 7 of 18 that have no magnetic order, and made weak magnets' moments several times too large. Its competing phases and elements may have used any of our builds. Put on one zero, their energies agreed within 0.13 meV per atom in nine of ten, but about one magnetic run in fifty ended in another state."}, "notes": ["The moments are spins alone, and a site's is that within a sphere whose radius is about 0.4 of its atom's shortest bond.", "A label such as Ta1 counts that element's sites, in the structure's order.", "The values with spin–orbit coupling rest on a further run, with no atom moved and the spins started along c. All the others leave it out.", "The magnetic orders were compared without spin–orbit coupling, which is strong on Ta, and can change which is lowest.", "r²SCAN+rVV10 can give a metal moments that are too large, or that the real one lacks, and can choose the wrong order."], "caution": "Some of these results are doubtful; see the notes after them.", "values": {"magnetic_order": "antiferromagnetic", "kind_of_order_is_decided_in_this_method": false, "net_moment_μB_per_formula_unit": 0.0, "site_moments_μB": {"Ta1": [0.4, -0.4], "Ta2": [0.43, -0.43], "Ta3": [0.43, -0.43]}, "with_spin_orbit": {"sizes_of_spin_moments_μB": {"Ta": {"from": 0.0, "to": 0.34}}}, "without_it_on_the_same_k_points": {"sizes_of_spin_moments_μB": {"Ta": 0.4}}, "list_of_orders": [{"order": "the ground state's order (spins opposed in none of the Ta2–Ta3 pairs at 6.77 Å, none of the Ta1–Ta3 pairs at 7.13 Å and all of the Ta1–Ta2 pairs at 7.45 Å)", "energy_meV_per_magnetic_atom": -0.6}, {"order": "spins opposed in all of the Ta2–Ta3 pairs at 6.77 Å, all of the Ta1–Ta3 pairs at 7.13 Å and all of the Ta1–Ta2 pairs at 7.45 Å", "energy_meV_per_magnetic_atom": -0.4}, {"order": "parallel spins", "energy_meV_per_magnetic_atom": 0}]}, "structure": {"cell": {"a": 3.521, "c": 20.744}, "sites": [["Ta", "1a", 0, 0, 0], ["Ta", "1a", 0, 0, 0.3592], ["Ta", "1b", "1/3", "2/3", 0.6705], ["Te", "1b", "1/3", "2/3", 0.0909], ["Te", "1b", "1/3", "2/3", 0.9093], ["Se", "1a", 0, 0, 0.5913], ["Se", "1a", 0, 0, 0.7499], ["Se", "1b", "1/3", "2/3", 0.2798], ["Se", "1b", "1/3", "2/3", 0.4384]], "relaxed_in": "r²SCAN+rVV10", "starting_structure": "a calculated one from the Alexandria database"}, "ground_state": {"method": "r²SCAN+rVV10", "program": "dft", "energy_above_hull_meV_per_atom": 46}, "notes_on_the_results": {"notes": ["By their coarse meshes of k-points, the list's energies can be several meV off.", "The crystal lies 46 meV per atom above another structure of this formula, one from our own calculations in space group C2/m.", "The magnetic order is undecided, since the lowest states are too close to rank with confidence. One of them has a net moment of 2.4 μB per formula unit, and the values are for another. Spins are parallel out to 7.13 Å, and opposed in all of the Ta1–Ta2 pairs at 7.45 Å and in none of the Ta2–Ta3 pairs at 7.63 Å. The spins form (001) layers 6.5 to 7.5 Å apart, three up and three down.", "This is the lowest state found from 23 collinear starts. The list's distances and energies, per Ta, are from rougher runs with fewer k-points, on the structure relaxed from parallel spins. With the full k-points, and relaxed only where that promised a gain, this state lies 0.6 meV per Ta below parallel spins. Relaxing this order promised next to no gain, so its structure is the one to which the parallel start relaxed. The list leaves out further states, from +0.2 up.", "Spin–orbit coupling takes the ground state's density of states at the Fermi level from 0.42 to 0.63 per eV per atom. So large a change may come from a sharp peak, and is then unreliable."]}}